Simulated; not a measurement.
{"formula": "Bi2TeSe2", "space_group": "R-3m", "property": "Seebeck coefficient against doping and temperature", "of": {"carriers": "electrons"}, "method": {"name": "Boltzmann equation at a constant relaxation time, on r²SCAN's bands with spin–orbit coupling and without rVV10", "program": "The DFT code and BoltzTraP2 26.3.1", "known_error": "In our tests on six undoped semimetals at 300 K, it had the wrong sign in four, and missed the measured coefficients by 9 to 177 μV/K. In later tests with the DFT code on ScAs and WSi₂, whose bands overlap by over 1 eV, it had the right signs, and missed their small coefficients by up to 7 μV/K. In our tests on 18 doped crystals with gaps under 1 eV in r²SCAN, it missed 76 measured coefficients by 24 μV/K in the median, and nine in ten by under 100. Our checks add no k-points between the lines that a note describes, so a value can occasionally be off by several times what they show, above all where many bands cross near an edge, as in a supercell."}, "notes": ["The undoped values hang on the gap, and the coefficient above all on the assumption that electrons and holes have the same relaxation time.", "Each mass is that of one parabolic band with as many electrons and the same conductivity or Seebeck coefficient. Those are of the electrons alone, and count the undoped crystal's own among them.", "While one sign of carrier conducts, the coefficient depends on how the relaxation time changes with energy, and not on its length. The second set of values has scattering in proportion to the density of states, which in doped crystals missed measurements by more, nearly always falling short, and sometimes had the wrong sign.", "Doping only moves the Fermi level in the static crystal's bands, which is crude at 10²¹ per cm³. Phonon drag and polarons are left out, and whether the crystal can be so doped or so heated isn't calculated.", "The remaining notes are on the crystal's structure and ground state.", "The ground state's two gaps alone don't show whether spin–orbit coupling has inverted the bands.", "Without spin–orbit coupling, the gap in r²SCAN+rVV10 of a compound of Pb, Bi or Po can be far wider than the real one, as it is in PbTe and Bi₂Te₃.", "With spin–orbit coupling a gap in r²SCAN+rVV10 is usually too narrow, unless the bands are inverted, so it needn't be nearer the real one than the gap without."], "caution": "Some of these results are doubtful; see the notes after them.", "values": {"net_doping_per_cm3": [1e+18, 1e+19, 1e+20, 1e+21], "seebeck_coefficient_microvolt_per_K": {"300 K": [-164, -90, -43, null], "600 K": [-62, -118, -87, null], "900 K": [-24, -53, -117, null]}, "seebeck_coefficient_with_scattering_by_density_of_states_microvolt_per_K": {"300 K": [-118, -19, 14, null], "600 K": [-85, -55, 14, null], "900 K": [-61, -53, -4, null]}, "seebeck_coefficient_by_axis_microvolt_per_K": {"a": {"300 K": [-166, -91, -43, null], "600 K": [-77, -124, -85, null], "900 K": [-46, -71, -115, null]}, "c": {"300 K": [-101, -82, -59, null], "600 K": [180, 20, -151, null], "900 K": [230, 181, -162, null]}}, "conductivity_over_relaxation_time_1e18_per_ohm_m_s": {"300 K": [0.4, 2.1, 9.7, null], "600 K": [1.6, 2.2, 9.1, null], "900 K": [3.8, 4.0, 8.5, null]}, "conductivity_over_relaxation_time_by_axis_1e18_per_ohm_m_s": {"a": {"300 K": [0.57, 3.1, 14, null], "600 K": [2.2, 3.2, 13, null], "900 K": [5.2, 5.6, 12, null]}, "c": {"300 K": [0.05, 0.25, 0.56, null], "600 K": [0.28, 0.29, 0.87, null], "900 K": [0.89, 0.83, 1.2, null]}}, "undoped_seebeck_coefficient_microvolt_per_K": {"300 K": -105, "600 K": -50, "900 K": -20}, "undoped_seebeck_coefficient_with_scattering_by_density_of_states_microvolt_per_K": {"300 K": -160, "600 K": -89, "900 K": -62}, "undoped_seebeck_coefficient_by_axis_microvolt_per_K": {"a": {"300 K": -114, "600 K": -67, "900 K": -42}, "c": {"300 K": 69, "600 K": 199, "900 K": 235}}, "undoped_conductivity_over_relaxation_time_1e18_per_ohm_m_s": {"300 K": 0.24, "600 K": 1.5, "900 K": 3.7}, "undoped_conductivity_over_relaxation_time_by_axis_1e18_per_ohm_m_s": {"a": {"300 K": 0.34, "600 K": 2.2, "900 K": 5.2}, "c": {"300 K": 0.037, "600 K": 0.29, "900 K": 0.9}}, "undoped_carriers_of_each_sign_per_cm3": {"300 K": 6e+17, "600 K": 6.6e+18, "900 K": 2.4e+19}, "fermi_level_above_the_conduction_band_bottom_eV": {"300 K": [0.02, 0.12, 0.3, null], "600 K": [0.05, 0.09, 0.28, null], "900 K": [0.09, 0.1, 0.24, null]}, "conductivity_mass_in_electron_masses": {"300 K": [0.093, 0.13, 0.29, null], "600 K": [0.16, 0.17, 0.31, null], "900 K": [0.25, 0.26, 0.35, null]}, "seebeck_mass_in_electron_masses": {"300 K": [0.11, 0.15, 0.31, null], "600 K": [0.17, 0.19, 0.33, null], "900 K": [0.26, 0.27, 0.36, null]}, "highest_power_factor_over_relaxation_time_1e10_W_per_m_K2_s": {"300 K": 2.1, "600 K": 7.1, "900 K": 17}, "doping_at_that_power_factor_per_cm3": {"300 K": 2e+20, "600 K": 2e+20, "900 K": 5e+20}, "seebeck_coefficient_at_that_power_factor_microvolt_per_K": {"300 K": -37, "600 K": -71, "900 K": -80}, "with_a_coefficient_of_at_least_100_microvolt_per_K": {"highest_power_factor_over_relaxation_time_1e10_W_per_m_K2_s": {"300 K": 1.8, "600 K": 6.4, "900 K": 14}, "doping_at_that_power_factor_per_cm3": {"300 K": 7e+18, "600 K": 6e+19, "900 K": 2e+20}, "seebeck_coefficient_at_that_power_factor_microvolt_per_K": {"300 K": -102, "600 K": -100, "900 K": -101}}, "gap_of_these_bands_eV": 0.08}, "structure": {"cell": {"a": 4.236, "c": 29.873}, "sites": [["Bi", "6c", 0, 0, 0.4043], ["Te", "3a", 0, 0, 0], ["Se", "6c", 0, 0, 0.2122]], "relaxed_in": "r²SCAN+rVV10", "starting_structure": "a calculated one from the Materials Project"}, "ground_state": {"method": "r²SCAN+rVV10", "program": "dft", "energy_above_hull_meV_per_atom": 41, "magnetic_order": "none"}, "notes_on_the_results": {"notes": ["The undoped crystal's own electrons and holes change the coefficient by 10 μV/K or more up to 10¹⁸ per cm³ at 300 K, up to 10¹⁹ at 600 K and up to 10²⁰ at 900 K, and the second set's often at heavier doping and lower temperature too. Those values hang on the gap, and on giving electrons and holes the same relaxation time. r²SCAN usually makes a gap too narrow. HSE06 gives these bands a gap of 0.19 eV.", "The bands have a gap of 0.08 eV, against a gap of 1.01 eV without spin–orbit coupling. A narrow gap or an overlap can change much with the method, and these results with it.", "Within 0.3 eV of their bottom, the conduction bands have minima at Γ (one valley).", "The sums count the calculated bands' states within 1.2 eV of the band edges, with BoltzTraP2's limit on the Fermi function's argument (fd._FD_XMAX) set to 60. For the second set, our script finds the mean squared velocity at each energy in bins of 0.005 meV, on up to eight randomly shifted k-meshes.", "BoltzTraP2 interpolated the bands from 1,529 k-points that symmetry leaves distinct, and misses further points near the edges by about 1 meV. The crystal's lattice planes lie up to 10.0 Å apart, so each k-point near a band edge was put on a line of 16 across the zone, at right angles to those planes. As a check, the sums were repeated with lines of half as many, and with a Fourier series that is smoother from one line to the next, and on a coarser mesh of the interpolated bands, each time with other random shifts. That changes the given tables of Seebeck coefficients and conductivities by 5% or less, with a coefficient's size taken as at least 86 μV/K and at most 500.", "A null Seebeck coefficient at one doping is where the Fermi level would lie over 0.5 eV beyond the gap, which wasn't calculated.", "The values without an axis are for grains of all orientations side by side. It can conduct under 5% as well along c as it does at best, so the coefficient there is of little use, and a few carriers of the other sign can set it.", "The highest power factor is sought among the dopings of 10¹⁷ to 10²¹ per cm³ that give the coefficient the carriers' own sign, and leave the Fermi level within 0.5 eV of the gap. At 900 K it is still rising at one of those limits. At 300, 600 and 900 K its coefficient is under 100 μV/K in size, so the carriers' own conduction of heat would leave a poor thermoelectric.", "The remaining notes are on the crystal's structure and ground state.", "Another structure of this formula, one from the Materials Project in space group R3m, lies 40 meV per atom below the crystal."]}, "run_times": {"this_property": ["r²SCAN single point, 2 runs (5 atoms): 6 s (81 k-points) and 6 s (338 k-points) on 4 vCPUs (Intel Xeon).", "r²SCAN single point with band energies, 3 runs (5 atoms, 81 k-points): from 6 s (bands at 22 k-points) to 8 s (bands at 59 k-points) on 4 vCPUs (Intel Xeon), summing to 21 s.", "r²SCAN+SOC single point with band energies, 3 runs (5 atoms, 81 k-points): from 7 s (bands at 42 k-points) to 16 s (bands at 155 k-points) on 16 vCPUs (AMD EPYC), summing to 36 s.", "r²SCAN+SOC single point with band energies, 6 runs (5 atoms, 81 k-points): from 13 s (bands at 17 k-points) to 3.7 min (bands at 248 k-points) on 4 vCPUs, summing to 14 min.", "BoltzTraP2, band interpolation and Boltzmann transport, 4 runs (5 atoms, 6 bands): from 36 s to 77 s (both of those: 1,529 irreducible k-points) on 4 vCPUs (AMD EPYC), summing to 4.0 min.", "BoltzTraP2, band interpolation and search for valleys (5 atoms, 6 bands, 294 irreducible k-points): 21 s on 4 vCPUs (AMD EPYC).", "Together these used 85 vCPU-minutes."]}}